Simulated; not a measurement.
{"formula": "Co3Al4", "space_group": "R-3m", "property": "relaxed structure and formation energy", "method": {"name": "r²SCAN", "program": "dft", "known_error": "On magnetic metals in our tests, it missed measured formation enthalpies by 0.08 eV per atom and volumes by 2% on average. Its competing phases and elements may have used one too. Put on one zero, their energies agreed within 0.13 meV per atom in nine of ten, but about one magnetic run in fifty ended in another state."}, "notes": ["A learned potential took the relaxation's first steps, and DFT finished it. No distortion of lower symmetry was looked for, except any that an order of spins or orbitals brings, so the crystal may be unstable against one.", "The hull is built from a list of measured and predicted phases of these elements, in the same method. Most of those were relaxed by a learned potential and then loosely by DFT, which in a few left the potential's cell as it was.", "In our tests the cohesive energies of 22 transition metals missed by 0.4 eV per atom on average, and a compound carries its elements' errors in proportion.", "The states at the Fermi level are averaged over about 0.1 eV.", "A label such as Co1 counts that element's sites, in the structure's order.", "The formation energy is relative to ferromagnetic fcc Co (lower in r²SCAN than its usual form) and fcc Al.", "Our list of phases has no other structure of this formula, so none was compared.", "r²SCAN puts the magnetic metals Cr, Fe and Co too low in energy beside many of their compounds, so one that has been made can seem unstable, most of all where that element is among its competing phases. In our tests, the formation energies of CoSb, Co₂P, Zr₂Co, HfCo₂, FeGe, FeSi and Cr₃Si lay about 0.1 to 0.2 eV per atom above measured ones, but those of Pt's alloys with Cr or Fe (CrPt₃, FePt, FePt₃ and Fe₃Pt) lay about as far below."], "caution": "Some of these results are doubtful; see the notes after them.", "values": {"formation_energy_eV_per_atom": -0.395, "energy_above_hull_meV_per_atom": 99, "cohesive_energy_eV_per_atom": 4.47, "band_gap_eV": 0.0, "states_at_fermi_level_per_eV_per_atom": 0.66, "unenhanced_sommerfeld_coefficient_mJ_per_K2_per_mol_of_atoms": 1.57, "density_g_per_cm3": 5.32, "volume_Å3_per_atom": 12.7, "magnetic_order": "antiferromagnetic", "kind_of_order_is_decided_in_this_method": false, "net_moment_μB_per_formula_unit": 0.0, "dimensions_of_bonding": 3, "is_polar": false, "nearest_neighbours_Å": {"Co–Al": 2.39}, "neighbours": {"Co1": "8 Al (2 at 2.47 and 6 at 2.48 Å) and 6 Co at 2.76 Å", "Co2": "8 Al at 2.39 to 2.50 Å and 3 Co at 2.76 Å", "Al1": "5 Co (1 at 2.43, 1 at 2.47 and 3 at 2.50 Å) and 6 Al (3 at 2.74 and 3 at 2.79 Å)", "Al2": "7 Co (3 at 2.39, 1 at 2.42 and 3 at 2.48 Å) and 3 Al at 2.79 Å"}, "lowest_mixture_of_other_formulas": [{"formula": "CoAl", "space_group": "Pm-3m", "share_of_atoms": 0.667, "formation_energy_eV_per_atom": -0.537, "structure_is_from": "the Materials Project"}, {"formula": "Co2Al5", "space_group": "P6_3/mmc", "share_of_atoms": 0.333, "formation_energy_eV_per_atom": -0.408, "structure_is_from": "the Materials Project"}], "energy_above_that_mixture_meV_per_atom": 99}, "structure": {"cell": {"a": 4.003, "c": 19.221}, "sites": [["Co", "3a", 0, 0, 0], ["Co", "6c", 0, 0, 0.2546], ["Al", "6c", 0, 0, 0.1285], ["Al", "6c", 0, 0, 0.3805]], "relaxed_in": "r²SCAN", "before_relaxation": {"source": "a calculated one from the Alexandria database", "space_group": "R-3m", "cell": {"a": 4.04, "c": 19.342}, "sites": [["Co", "3a", 0, 0, 0], ["Co", "6c", 0, 0, 0.2547], ["Al", "6c", 0, 0, 0.1286], ["Al", "6c", 0, 0, 0.3812]]}}, "notes_on_the_results": {"notes": ["The relaxed crystal is itself among the listed phases, one from Alexandria.", "The magnetic order is undecided, since the lowest states are too close to rank with confidence. DFT often gives a metal weak moments that the real one lacks, so this one's may not be real."]}, "run_times": {"relaxation_and_ground_state": ["The learned potential PET-OMat, first guess at the structure, which DFT may not use (7 atoms): 8 s on 4 vCPUs (Intel Xeon).", "r²SCAN single point, 15 runs: from 4 s (7 atoms, 500 k-points, spin-polarised, light settings) to 55 s (14 atoms, 250 k-points, spin-polarised, light settings) on 4 vCPUs, summing to 3.6 min.", "r²SCAN single point (14 atoms, 648 k-points, spin-polarised): 15 s on 16 vCPUs (AMD EPYC).", "r²SCAN relaxation, 2 runs (7 atoms, 500 k-points, spin-polarised, 7 steps): 13 to 23 s each on 4 vCPUs.", "r²SCAN single point with band energies (14 atoms, 648 k-points, bands at 348 k-points, spin-polarised): 4 s on one H100 GPU.", "Together these used 21 vCPU-minutes and 4 s of an H100."]}}